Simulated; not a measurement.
{"formula": "Cs2Se2S", "space_group": "Cmc2_1", "property": "Bader charges", "method": {"name": "r²SCAN+rVV10, with Bader's analysis of the density", "program": "our DFT code", "known_error": "In our tests on over 100 crystals, our DFT code's and VASP's mean charges of an element differed by 0.01 e in the median, and by about 0.3 e at most, in perchlorates, where our DFT code's match a calculation with all the electrons."}, "notes": ["A Bader charge is not an oxidation state: in a salt it's usually smaller, and in an alloy it also counts how the atoms share the space.", "Our own script averages the atoms' charges, and gives any maximum of the density on a bond between two like atoms of a non-metal or metalloid to those atoms.", "The remaining notes are on the crystal's structure and ground state.", "The gap in r²SCAN+rVV10 is typically 20 to 30% too narrow, by our tests."], "structure": {"cell": {"a": 7.807, "b": 11.715, "c": 8.003}, "sites": [["Cs", "4a", 0, 0.0878, 0], ["Cs", "4a", 0, 0.3993, 0.2548], ["Se", "8b", 0.233, 0.3419, 0.8638], ["S", "4a", 0, 0.3055, 0.7079]], "relaxed_in": "r²SCAN+rVV10", "starting_structure": "a calculated one, made by putting other elements into a structure from the Materials Project or the Crystallography Open Database and relaxing it with the learned potential PET-OMat"}, "values": {"mean_charges_e": {"Cs": 0.78, "Se": -0.58, "S": -0.41}, "mean_basin_volumes_Å3": {"Cs": 38.9, "Se": 37.9, "S": 29.1}}, "ground_state": {"method": "r²SCAN+rVV10", "program": "our DFT code", "energy_above_hull_meV_per_atom": 32, "magnetic_order": "none"}, "run_times": {"this_property": ["Our DFT code, r²SCAN+rVV10 single point with Bader charges (10 atoms, 128 k-points): 31 s on 4 vCPUs (Intel Xeon)."]}}